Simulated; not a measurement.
{"series": "Capture at the levels of v_In in zinc-blende InP", "what_changes": "the charge", "about": "These values are gathered from the members' own records, and the series may have further members that aren't given here. A pair of members is compared in the methods that have both. The methods disagree on it if two put it in opposite orders, each by more than any stated margin, and it's otherwise too close to tell if one is within that margin. Signs are counted likewise. A percentage is null where the mean size is within the margin. Agreement between methods doesn't show that they're right.", "quantities": [{"quantity": "the level above the valence band, in eV", "methods_and_checks": ["DFT, in supercells of 120 to 224 sites, with the screened hybrid HSE06, r²SCAN with 1/ε∞ of exact exchange (DD-r²SCAN), the middle-range hybrid HISS and plain r²SCAN. Each has its own band edges and its own curves, along the line between the two charges' minima. A small v is a vacancy. HSE06's levels passed their lab check, missing 55 measured ones, mostly in Si, Ge and GaN, by 0.13 eV on average (10% of the gap), while HISS's and r²SCAN's failed it. HSE06's differences within a host missed by 0.14 eV, nearly their own mean size, its only three in oxides were about 0.4 eV too shallow, and no gate oxide or silicon nitride was checked."], "members": [{"member": "(-1/-2)", "note": "Its own record has further notes. The search for starts, in HSE06 or r²SCAN, met a state well under its own lowest v_In(-1), at this charge or another, in which the host had rearranged further or another defect had formed. That state wasn't taken as a start.", "HSE06": 0.68, "DD-r²SCAN": 0.72, "HISS": 0.96, "r²SCAN": 0.46}, {"member": "(-2/-3)", "note": "Its own record has further notes.", "HSE06": 0.94, "DD-r²SCAN": 0.98, "HISS": 1.23, "r²SCAN": 0.71}], "agreement": {"margin": 0.03, "all methods": {"on_each_member's_sign": {"disagree": 0}, "on_each_pair's_order": {"disagree": 0}}, "DD-r²SCAN against HSE06": {"on_each_member's_sign": {"disagree": 0}, "on_each_pair's_order": {"disagree": 0}, "mean_difference": 0.04, "mean_absolute_difference_as_percent_of_the_mean_size": 4.9, "mean_absolute_difference_in_changes_between_members_as_percent_of_their_mean_size": 0.0}, "HISS against HSE06": {"on_each_member's_sign": {"disagree": 0}, "on_each_pair's_order": {"disagree": 0}, "mean_difference": 0.285, "mean_absolute_difference_as_percent_of_the_mean_size": 35.2, "mean_absolute_difference_in_changes_between_members_as_percent_of_their_mean_size": 3.8}, "r²SCAN against HSE06": {"on_each_member's_sign": {"disagree": 0}, "on_each_pair's_order": {"disagree": 0}, "mean_difference": -0.225, "mean_absolute_difference_as_percent_of_the_mean_size": 27.8, "mean_absolute_difference_in_changes_between_members_as_percent_of_their_mean_size": 3.8}}}, {"quantity": "the mean of the two charges' relaxation energies, in eV", "methods_and_checks": ["DFT, in supercells of 120 to 224 sites, with the screened hybrid HSE06, r²SCAN with 1/ε∞ of exact exchange (DD-r²SCAN), the middle-range hybrid HISS and plain r²SCAN. Each has its own band edges and its own curves, along the line between the two charges' minima. A small v is a vacancy. These missed their lab check: 20 in HSE06, mostly in GaN, were too large by 0.17 eV on average (53% of their mean), as an offset and not a factor, though changes within a host were good to 28%."], "members": [{"member": "(-1/-2)", "note": "Its own record has further notes. HSE06's, DD-r²SCAN's and r²SCAN's rest on an extended curve.", "HSE06": 0.33, "DD-r²SCAN": 0.31, "HISS": 0.44, "r²SCAN": 0.16}, {"member": "(-2/-3)", "note": "Its own record has further notes. r²SCAN's rests on an extended curve.", "HSE06": 0.35, "DD-r²SCAN": 0.34, "HISS": 0.44}]}, {"quantity": "the classical barrier to capturing an electron, in eV, where the level is in the gap and the curves give one under 2.5", "methods_and_checks": ["DFT, in supercells of 120 to 224 sites, with the screened hybrid HSE06, r²SCAN with 1/ε∞ of exact exchange (DD-r²SCAN), the middle-range hybrid HISS and plain r²SCAN. Each has its own band edges and its own curves, along the line between the two charges' minima. A small v is a vacancy. These missed their lab check: half of 16 in HSE06 were 0.12 to 2.3 eV where the measured activation energy is under 0.09, so a high one doesn't show that the real capture is slow."], "members": [{"member": "(-1/-2)", "note": "Its own record has further notes. HSE06's and HISS's rest on an extended curve.", "HSE06": 0.04, "HISS": 0.04}, {"member": "(-2/-3)", "note": "Its own record has further notes.", "HSE06": 0.0, "DD-r²SCAN": 0.0, "HISS": 0.0, "r²SCAN": 0.0}], "agreement": {"margin": 0.03, "all methods": {"on_each_member's_sign": {"disagree": 0}, "on_each_pair's_order": {"disagree": 0}}, "HISS against HSE06": {"on_each_member's_sign": {"disagree": 0}, "on_each_pair's_order": {"disagree": 0}, "mean_difference": 0.0, "mean_absolute_difference_as_percent_of_the_mean_size": null, "mean_absolute_difference_in_changes_between_members_as_percent_of_their_mean_size": 0.0}}}, {"quantity": "the classical barrier to capturing a hole, in eV, where the level is in the gap and the curves give one under 2.5", "methods_and_checks": ["DFT, in supercells of 120 to 224 sites, with the screened hybrid HSE06, r²SCAN with 1/ε∞ of exact exchange (DD-r²SCAN), the middle-range hybrid HISS and plain r²SCAN. Each has its own band edges and its own curves, along the line between the two charges' minima. A small v is a vacancy. These missed their lab check: half of 16 in HSE06 were 0.12 to 2.3 eV where the measured activation energy is under 0.09, so a high one doesn't show that the real capture is slow."], "members": [{"member": "(-1/-2)", "note": "Its own record has further notes. HSE06's is 0.1 to 0.2, by where the extension begins. HISS's and r²SCAN's rest on an extended curve."}, {"member": "(-2/-3)", "note": "Its own record has further notes. HSE06's is 0.3 to 0.5, by where the extension begins. HISS's rests on an extended curve."}]}]}